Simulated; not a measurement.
{"formula": "BaZrSeS2", "space_group": "P4/mmm", "property": "electronic permittivity and Born charges", "method": {"name": "HSE06 perturbation theory, with the ions held, on the structure from r²SCAN+rVV10", "program": "dft", "known_error": "In our tests of HSE06 on 19 crystals without moments, the electronic permittivity was typically 2% from the measured one, and at worst 35% too low."}, "notes": ["The indices and the reflectance, at normal incidence, hold well below the gap and above the vibrations, and the polarisability is by Clausius and Mossotti's relation. A single permittivity is a mean over directions, and the single index and the reflectance follow from the mean electronic permittivity. The principal indices are listed lowest first, and the birefringence is their spread.", "Tensors have x along a and y in the plane of a and b, and a Born tensor is that of the atom at its site's listed position, with a row for each direction of the field."], "caution": "Some of these results are doubtful; see the notes after them.", "values": {"electronic_permittivity": 8.39, "refractive_index": 2.9, "principal_refractive_indices": [2.893, 2.893, 2.906], "birefringence": 0.013, "reflectance_below_the_gap": 0.237, "electronic_polarisability_Å3_per_formula_unit": 22.4, "electronic_permittivity_tensor": [[8.37, 0, 0], [0, 8.37, 0], [0, 0, 8.44]], "born_charges_e": [{"site": "Ba", "mean": 2.92, "tensor": [[2.95, 0, 0], [0, 2.95, 0], [0, 0, 2.86]]}, {"site": "Zr", "mean": 8.11, "tensor": [[8.31, 0, 0], [0, 8.31, 0], [0, 0, 7.7]]}, {"site": "Se", "mean": -3.49, "tensor": [[-2.25, 0, 0], [0, -2.25, 0], [0, 0, -5.98]]}, {"site": "S", "mean": -3.77, "tensor": [[-6.93, 0, 0], [0, -2.09, 0], [0, 0, -2.29]]}]}, "structure": {"cell": {"a": 5.002, "c": 5.273}, "sites": [["Ba", "1a", 0, 0, 0], ["Zr", "1d", 0.5, 0.5, 0.5], ["Se", "1c", 0.5, 0.5, 0], ["S", "2e", 0, 0.5, 0.5]], "relaxed_in": "r²SCAN+rVV10", "starting_structure": "a calculated one from the Alexandria database"}, "ground_state": {"method": "r²SCAN+rVV10", "program": "dft", "energy_above_hull_meV_per_atom": 59, "magnetic_order": "none"}, "notes_on_the_results": {"notes": ["Where the gap without exact exchange is narrow or closed, as it is here, HSE06's electronic permittivity can be far off.", "The structure's stability wasn't tested in HSE06. In r²SCAN+rVV10 a vibration at Γ is imaginary, at 30i cm⁻¹.", "The remaining notes are on the crystal's structure and ground state.", "At its size, the gap in r²SCAN+rVV10 is typically 20 to 40% too narrow, by our tests, and can be under half the real one."]}, "run_times": {"this_property": ["HSE06 single point (5 atoms, 54 k-points): 10 s on 16 vCPUs (Intel Xeon).", "HSE06 DFPT permittivity and Born charges with their ground state (5 atoms, 54 k-points, 896-point k-mesh for the field's response in a reduced basis, 3×3×3 k-mesh for the exact exchange in that response): 11 min on 32 vCPUs (Intel Xeon).", "Together these used 5.9 vCPU-hours."]}}